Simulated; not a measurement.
{"formula": "BaTe2O6", "space_group": "Cmcm", "property": "quasiparticle band gap", "method": {"name": "G₀W₀ from r²SCAN, without phonons or spin–orbit coupling, but for the values that name the coupling", "program": "dft", "known_error": "In our tests on 25 oxides such as SnO₂, CaO and LaAlO₃, G₀W₀ from r²SCAN missed 12 measured band gaps by 0.4 eV on average, either way, and lay 0.3 above 13 edges of absorption."}, "notes": ["For the gap with spin–orbit coupling, each band edge is moved as the coupling moves it in r²SCAN.", "Excitons absorb light below this gap: by some tens of meV in a covalent semiconductor, by up to several tenths of an eV in an oxide, and by 1 to 4 eV where molecular ions or separate groups, such as NO₂⁻ or VO₄³⁻, hold them.", "The DFT code gives the quasiparticle levels, and our own scripts extrapolate them in plane waves and k-points and interpolate them onto a denser mesh of k-points.", "Coordinates of k are in the reciprocal axes of the conventional cell."], "structure": {"cell": {"a": 5.598, "b": 12.87, "c": 7.363}, "sites": [["Ba", "4c", 0, 0.2796, 0.25], ["Te", "4a", 0, 0, 0], ["Te", "4c", 0, 0.5852, 0.25], ["O", "4c", 0, 0.7272, 0.25], ["O", "4c", 0, 0.953, 0.25], ["O", "16h", 0.2362, 0.1051, 0.0449]], "relaxed_in": "r²SCAN", "starting_structure": "a calculated one from the Materials Project"}, "values": {"band_gap_eV": 4.0, "gap_type": "indirect", "valence_top_at": "zone-boundary point k = (0.5, 0.5, 0)", "conduction_bottom_at": "Γ", "least_direct_gap_eV": 4.47, "least_direct_gap_at": "Γ", "numerical_error_eV": 0.07, "quasiparticle_weight_at_valence_top": 0.79, "quasiparticle_weight_at_conduction_bottom": 0.81, "gap_between_the_same_states_in_r²SCAN_eV": 2.52, "gap_between_the_same_states_with_bare_exchange_eV": 9.9, "band_gap_with_spin_orbit_eV": 4.0, "least_direct_gap_with_spin_orbit_eV": 4.48}, "ground_state": {"method": "r²SCAN", "program": "dft", "energy_above_hull_meV_per_atom": 0, "band_gap_eV": 2.52, "band_gap_with_spin_orbit_eV": 2.52, "magnetic_order": "none"}, "notes_on_the_results": {"notes": ["On 27 k-points, with the screening and the empty bands cut off at 100 eV, G₀W₀'s gap is an unconverged 3.93 eV. Extrapolating the mesh, from 12 and 27 points, changes that by −0.01 eV. Extrapolating the basis, by runs with harder PAW files and cutoffs of up to 260 eV on a coarser mesh, and by a remainder that is fitted to higher cutoffs in small cells, changes it by +0.08 eV. An edge lies between the mesh's points, where the correction is interpolated. The numerical error is about ±0.07 eV, mostly from the basis.", "Spin–orbit coupling changes r²SCAN's gap by under 0.02 eV."]}, "run_times": {"this_property": ["G₀W₀@r²SCAN quasiparticle energies with their ground state, 4 runs (18 atoms): from 20 s (4 k-points, 680 bands, 100 eV screening cutoff) to 72 s (4 k-points, 1,355 bands, 165 eV screening cutoff) on 4 vCPUs (AMD EPYC), summing to 2.9 min.", "G₀W₀@r²SCAN quasiparticle energies with their ground state, 2 runs (18 atoms): 24 s (3×3×3 k-mesh, 680 bands, 100 eV screening cutoff) and 71 s (4 k-points, 2,603 bands, 260 eV screening cutoff) on 16 vCPUs (AMD EPYC).", "r²SCAN single point with band energies (18 atoms, 45 k-points, bands at 9 k-points): 13 s on 4 vCPUs (AMD EPYC).", "r²SCAN+SOC single point with band energies (18 atoms, 45 k-points, with a search for the band edges over many further k-points): 23 s on 16 vCPUs (AMD EPYC).", "Together these used 44 vCPU-minutes."]}}